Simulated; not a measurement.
{"formula": "Ag2Sc2SnS6", "space_group": "C2/m", "property": "effective masses", "method": {"name": "r²SCAN without spin–orbit coupling or phonons, as the bare bands' conductivity masses, averaged over each edge's carriers at 300 K", "program": "The DFT code and BoltzTraP2 26.3.1"}, "notes": ["A carrier's mass is the harmonic mean over directions.", "The distance to the next band is the least at one k-point, among the states within 0.1 eV of the edge.", "Coordinates of k are in the reciprocal axes of the conventional cell.", "The remaining notes are on the crystal's structure and ground state.", "r²SCAN puts Cu's and Ag's filled d levels too high, so such a compound's gap is typically 0.6 to 1.1 eV too narrow, and can close."], "caution": "Some of these results are doubtful; see the notes after them.", "values": {"electron_mass_mₑ": 0.81, "electron_masses_by_direction_mₑ": {"along a": 0.56, "along b": 0.59, "normal to the ab plane": 4.2}, "electron_density_of_states_mass_mₑ": 1.7, "effective_density_of_conduction_states_at_300_K_per_cm3": 5.7e+19, "conduction_bottom_at": "near k = (0.63, 0, −0.45)", "distance_to_the_next_conduction_band_eV": 1.06, "hole_mass_mₑ": 0.8, "hole_masses_by_direction_mₑ": {"along [10−1]": 0.56, "at 2° from [101]": 0.72, "along b": 1.8}, "hole_density_of_states_mass_mₑ": 1.4, "effective_density_of_valence_states_at_300_K_per_cm3": 4.2e+19, "valence_top_at": "zone-boundary point k = (0.5, 0.5, 0)", "distance_to_the_next_valence_band_eV": 0.45}, "structure": {"cell": {"a": 6.446, "b": 11.225, "c": 6.67, "beta": 102.64}, "sites": [["Ag", "4g", 0, 0.1522, 0], ["Sc", "4h", 0, 0.3336, 0.5], ["Sn", "2c", 0, 0, 0.5], ["S", "4i", 0.2766, 0, 0.2798], ["S", "8j", 0.2142, 0.1662, 0.7221]], "relaxed_in": "r²SCAN", "starting_structure": "a calculated one from the Alexandria database"}, "ground_state": {"method": "r²SCAN", "program": "dft", "energy_above_hull_meV_per_atom": 34, "magnetic_order": "none"}, "notes_on_the_results": {"notes": ["The gap of these bands, 0.91 eV, is well under HSE06's with spin–orbit coupling, 1.53, so their edges may be other states than the real ones, or have other shapes."], "on_the_method": {"known_error": "These bands' gap is far from HSE06's, which our tests don't cover, and a light band's mass can then be off by a factor of two or more."}}, "run_times": {"this_property": ["r²SCAN single point with band energies, 5 runs (11 atoms, 96 k-points): from 11 s (bands at 75 k-points) to 21 s (bands at 288 k-points) on 16 vCPUs (AMD EPYC), summing to 79 s.", "r²SCAN single point with band energies, 2 runs (11 atoms, 96 k-points): 17 s (bands at 1 k-point) and 20 s (bands at 22 k-points) on 4 vCPUs (AMD EPYC).", "BoltzTraP2, band interpolation and Boltzmann transport (11 atoms, 3 bands, 598 irreducible k-points): 27 s on 4 vCPUs (AMD EPYC).", "Together these used 25 vCPU-minutes."]}}